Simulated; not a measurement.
{"formula": "BaLa2Te4", "space_group": "Pnma", "property": "electric field gradients and quadrupole couplings", "method": {"name": "r²SCAN+rVV10", "program": "dft", "known_error": "In our tests on 74 crystals, 83 quadrupole couplings of various elements lay typically 10% from the measured ones, and within 25% four times in five, though small ones can be far off."}, "notes": ["The gradients are for atoms at rest. Vzz is the tensor's principal value of largest size. A coupling is the size of eQVzz/h, for the isotope's tabulated quadrupole moment Q (Stone, IAEA, INDC(NDS)-0833, 2021). A site's number counts its element's sites in the structure's order.", "Spin–orbit coupling is left out, which can move the gradients at and beside Te. In our tests it moved some heavy elements' by next to nothing, and Bi's in Bi₂Se₃ by over half.", "The remaining notes are on the crystal's structure and ground state.", "Without spin–orbit coupling, a narrow gap in r²SCAN+rVV10 of a compound of Sb, Te, Hg or Tl can be too wide as well as too narrow.", "With spin–orbit coupling a gap in r²SCAN+rVV10 is usually too narrow, so it needn't be nearer the real one than the gap without."], "caution": "Some of these results are doubtful; see the notes after them.", "structure": {"cell": {"a": 13.235, "b": 4.724, "c": 16.796}, "sites": [["Ba", "4c", 0.2355, 0.25, 0.1588], ["La", "4c", 0.3923, 0.25, 0.4013], ["La", "4c", 0.4392, 0.25, 0.894], ["Te", "4c", 0.1558, 0.25, 0.5103], ["Te", "4c", 0.2274, 0.25, 0.8101], ["Te", "4c", 0.4394, 0.25, 0.5879], ["Te", "4c", 0.495, 0.25, 0.2188]], "relaxed_in": "r²SCAN+rVV10", "starting_structure": "a guess, made by putting other elements into another crystal's structure, and relaxing or resizing it with learned potentials"}, "values": {"sites": {"Ba": {"Vzz_1e21_V_per_m2": 3.98, "asymmetry": 0.7, "isotope": "137Ba", "quadrupole_coupling_size_MHz": 22.7, "highest_NQR_line_MHz": 12.2}, "La1": {"Vzz_1e21_V_per_m2": -6.56, "asymmetry": 0.82, "Vzz_axis": "at 18° to its shortest bond (to Te)", "isotope": "139La", "quadrupole_coupling_size_MHz": 32.7, "highest_NQR_line_MHz": 6.49}, "La2": {"Vzz_1e21_V_per_m2": 1.39, "asymmetry": 0.24, "Vzz_axis": "at 79° to its shortest bond (to Te)", "isotope": "139La", "quadrupole_coupling_size_MHz": 6.91, "highest_NQR_line_MHz": 1.47}, "Te1": {"Vzz_1e21_V_per_m2": 2.53, "asymmetry": 0.88}, "Te2": {"Vzz_1e21_V_per_m2": -7.78, "asymmetry": 0.0}, "Te3": {"Vzz_1e21_V_per_m2": -6.31, "asymmetry": 0.69}, "Te4": {"Vzz_1e21_V_per_m2": -8.26, "asymmetry": 0.44}}}, "ground_state": {"method": "r²SCAN+rVV10", "program": "dft", "energy_above_hull_meV_per_atom": 17, "magnetic_order": "none"}, "notes_on_the_results": {"notes": ["Where the asymmetry is near 1, Vzz's sign and axis say little.", "The remaining notes are on the crystal's structure and ground state.", "The crystal lies 17 meV per atom above another structure of this formula, one built by analogy in space group I-42d.", "The ground state's band edges weren't searched for again with spin–orbit coupling, so its gap with that may be too wide."]}, "run_times": {"this_property": ["r²SCAN+rVV10 single point with electric field gradients (28 atoms, 48 k-points): 39 s on 16 vCPUs (AMD EPYC)."]}}